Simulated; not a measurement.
{"formula": "KTlV2Br8", "space_group": "R-3", "property": "relaxed structure and formation energy", "method": {"name": "r²SCAN+U+rVV10 (U = 1 eV on V)", "program": "our DFT code", "known_error": "On oxides and halides with a U in our tests, it missed measured formation enthalpies by 0.03 eV per atom and volumes by 2% on average. Its competing phases and elements may have used any of our builds. Put on one zero, their energies agreed within 0.13 meV per atom in nine of ten, but about one magnetic run in fifty ended in another state."}, "notes": ["A learned potential took the relaxation's first steps, and DFT finished it. No distortion of lower symmetry was looked for, except any that an order of spins or orbitals brings, so the crystal may be unstable against one.", "The values with spin–orbit coupling rest on a further run, with no atom moved and the spins started along c. All the others leave it out. In our tests on six compounds, our DFT code and VASP differed by 0.01 eV per atom on average in the coupling's effect on the formation energy.", "The hull is built from a list of measured and predicted phases of these elements, in the same method. Most of those were relaxed by a learned potential and then loosely by DFT, which in a few left the potential's cell as it was.", "The energies of the metals with a U, and of O₂, F₂ and Cl₂, each have a shift that is fitted to measured formation enthalpies.", "A label such as Br1 counts that element's sites, in the structure's order.", "The formation energy is relative to bcc K, hcp Tl, V's fitted energy and solid Br₂.", "Our list of phases has no other structure of this formula, so none was compared.", "In our tests on five chlorides and bromides, the gap in r²SCAN with a U was up to 1.5 eV too narrow.", "r²SCAN+U+rVV10 can choose the wrong magnetic order, or give one to a crystal that really has none."], "caution": "Some of these results are doubtful; see the notes after them.", "structure": {"cell": {"a": 7.066, "c": 28.214}, "sites": [["K", "3a", 0, 0, 0], ["Tl", "3b", 0, 0, 0.5], ["V", "6c", 0, 0, 0.242], ["Br", "6c", 0, 0, 0.1583], ["Br", "18f", 0.0132, 0.3964, 0.0643]], "relaxed_in": "r²SCAN+U+rVV10 (U = 1 eV on V)", "before_relaxation": {"source": "a calculated one from the Alexandria database", "space_group": "R-3", "cell": {"a": 7.284, "c": 29.476}, "sites": [["K", "3a", 0, 0, 0], ["Tl", "3b", 0, 0, 0.5], ["V", "6c", 0, 0, 0.2415], ["Br", "6c", 0, 0, 0.1614], ["Br", "18f", 0.0042, 0.3948, 0.0661]]}}, "values": {"formation_energy_eV_per_atom": -1.104, "energy_above_hull_meV_per_atom": 91, "band_gap_eV": 2.15, "gap_is_direct": true, "least_direct_gap_eV": 2.15, "density_g_per_cm3": 4.02, "volume_Å3_per_atom": 33.89, "magnetic_order": "antiferromagnetic", "kind_of_order_is_decided_in_this_method": false, "net_moment_μB_per_formula_unit": 0.0, "formation_energy_with_spin_orbit_eV_per_atom": -1.085, "band_gap_with_spin_orbit_eV": 2.14, "dimensions_of_bonding": 3, "is_polar": false, "nearest_neighbours_Å": {"V–Br": 2.36, "K–Br": 3.3, "Tl–Br": 3.58}, "neighbours": {"K": "6 Br at 3.30 Å [KBr₆ octahedron]", "Tl": "12 Br (6 at 3.58 and 6 at 4.09 Å)", "V": "4 Br (1 at 2.36 and 3 at 2.38 Å) [VBr₄ tetrahedron]", "Br1": "1 V at 2.36 Å and 3 Tl at 4.09 Å", "Br2": "1 V at 2.38 Å, 1 K at 3.30 Å and 1 Tl at 3.58 Å"}, "lowest_mixture_of_other_formulas": [{"formula": "K3V2Br9", "space_group": "P6_3/m", "share_of_atoms": 0.389, "formation_energy_eV_per_atom": -1.456, "structure_is_by_analogy": true}, {"formula": "Tl3V2Br9", "space_group": "P6_3/mmc", "share_of_atoms": 0.389, "formation_energy_eV_per_atom": -1.018, "structure_is_by_analogy": true}, {"formula": "VBr3", "space_group": "P-1", "share_of_atoms": 0.222, "formation_energy_eV_per_atom": -1.048, "structure_is_by_analogy": true}], "energy_above_that_mixture_meV_per_atom": 91}, "notes_on_the_results": {"notes": ["Through its 12 Br, Tl shares edges with 6 Tl and 6 V. Through its 4 Br, V shares edges with 3 Tl. That count leaves out K.", "The magnetic order is undecided, since the lowest states are too close to rank with confidence.", "The gap depends on the order: in r²SCAN+U+rVV10 and on the same k-points, another state, with a net moment of 4.0 μB per formula unit, has a gap that is 0.13 eV narrower.", "Occupations of the d shells' natural orbitals, out of 1 for each spin, with U = 1 eV on V: V, majority 0.99 × 2, 0.26, 0.25 × 2 and minority 0.19, 0.18 × 2, 0.08 × 2.", "The electrons with a U may settle in several states, and this is the lowest that a search found in this cell.", "The band gap is direct, at the zone-boundary point k = (0.5, 0, 0.5). Here k is in the reciprocal axes of the conventional cell."]}, "run_times": {"relaxation_and_ground_state": ["The learned potential PET-OMat, first guess at the structure, which DFT may not use (12 atoms): 11 s on 4 vCPUs (AMD EPYC).", "Our DFT code, r²SCAN+U+rVV10 single point, 8 runs (12 atoms): from 10 s (25 k-points, light settings) to 22 s (25 k-points, spin-polarised) on 4 vCPUs (Intel Xeon), summing to 2.1 min.", "Our DFT code, r²SCAN+U+rVV10 single point, 6 runs (24 atoms, 16 k-points, spin-polarised, light settings): 4 to 20 s each on 16 vCPUs, summing to 88 s.", "Our DFT code, r²SCAN+U+rVV10 search for the lowest filling of the orbitals, 2 runs (12 atoms, 2×2×2 k-mesh, spin-polarised, light settings): 37 to 53 s each on 4 vCPUs (Intel Xeon).", "Our DFT code, r²SCAN+U+rVV10 relaxation, 3 runs (12 atoms, spin-polarised): from 6 s (108 k-points, 2 steps) to 10 s (25 k-points, 7 steps) on 16 vCPUs (AMD EPYC), summing to 25 s.", "Our DFT code, r²SCAN+U+rVV10 single point with band energies, 3 runs (12 atoms, spin-polarised): from 18 s (108 k-points, bands at 24 k-points) to 91 s (108 k-points, bands at 51 k-points) on 16 vCPUs (Intel Xeon), summing to 2.4 min.", "Our DFT code, r²SCAN+U+rVV10+SOC single point with band energies (12 atoms, 25 k-points, bands at 9 k-points): 19 s on 16 vCPUs (Intel Xeon).", "Together these used 88 vCPU-minutes."]}}